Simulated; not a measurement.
{"step": "Ir(CH2CHCHCH2)(Cp)* → Ir(Cp)* + CH2CHCHCH2*", "covered_by": "O*, 14 in the cell, or 7.7 a nm²", "abbreviations": {"Cp": "cyclopentadienyl, C5H5"}, "face": "Ir(211)", "about": "Part of a network of reactions for the thermal atomic layer deposition of Ir on itself. The slab was cut from the crystal at rev-vdW-DF2's lattice (a = 3.859 Å), and is 8.5 Å thick, with its lowest 50% of atoms held. It has (111) terraces three atoms wide, between (100) steps. In rev-vdW-DF2's tests of this slab with Cl, CO and an adatom, a finer k-mesh than the energies' moved an energy of adsorption by up to 0.008 eV (0.4%), a wider cell (where the site was the same) by 0.009 eV (0.5%), and more held layers by 0.02 eV (1.2%), where the percentages are of those energies' mean size.", "method": "Plane-wave PAW DFT in our DFT code. rev-vdW-DF2 made the structures and vibrations, from starts that learned potentials proposed, and r²SCAN+rVV10, optB88-vdW and RPBE are single points on those structures. optB88-vdW is close kin to rev-vdW-DF2, so their agreement shows little. RPBE has no dispersion, so it binds large fragments too weakly, to the slab and to each other. A star marks what is adsorbed. Energies are electronic, with no zero-point energy unless they say so. PET-MAD ran with D3 dispersion. The slab is Ir120, with its lowest 60 atoms held, in a cell of 1.82 nm² by 27.5 Å, with a dipole correction. Its k-mesh is 2×2 shifted for structures and 2×2 shifted for energies, which are extrapolated from a Gaussian smearing of 0.2 eV. Each energy had a search for lower electronic states. rev-vdW-DF2's also tested for a magnet, and the other methods have spin only where it found one. In a bond or a structure the slab's atoms are marked (s) and the layer's (l), and z is from the slab's highest atom under the layer alone. Atoms count as bonded within 1.22 times the sum of their covalent radii plus 0.1 Å, and hollows of different stacking aren't told apart. Wavenumbers are with the slab held still, so by the reduced mass the stretch of a bond to one of its atoms is too low, by up to about half where that atom is much the lighter. The layer is held still too, so the stretch of a heavy atom's bond to one of its light atoms can be several times too low. The layer's copies are spectators, and whatever the equation names is added to them. Every structure has that same count, which stay whole on the slab but are arranged anew, and its energy is taken against the layer alone, as its own search arranged it, which needn't be the lowest way. What is added can squeeze the spectators into the rest of a small cell, which can cost more than on a wide face at this coverage. Only a metal atom that is added, bare or in a complex, may bond to spectators, and not if one of its ligands is their like. Any other bond to one counts as another species, and so as another step. Whether such a layer would form, or last at a process's temperature, isn't tested here. Each reactant and product is at its lowest found, in a cell of its own with the whole layer. But Ir(CH2CHCHCH2)(Cp)* was sought by landing the free molecule, so a lower form may lie behind a barrier. A path may pass through such a form, and the values still count from the given one.", "the_layer_alone_in_rev-vdW-DF2": {"copies_by_their_bonds": {"O to 2 Ir": 10, "O to 3 Ir": 4}}, "search": "The learned potential PET-MAD began 32 scans, tried tops in 96 further arrangements of the spectators, and refined the lowest. A further search put DFT's top on the clean face among the spectators. DFT tried only the lowest few paths, and a lower one may exist. Moves between sites, of the spectators too, are taken to be faster than the step.", "known_errors": ["Against 15 barriers of small molecules on Ru, Rh, Ir and NiAl, derived from measurements (three are those of functionals that match molecular beams, one of them RPBE), the mean absolute error was 0.41 eV (46% of the mean size) in rev-vdW-DF2, 0.50 (55%) in r²SCAN+rVV10, 0.35 (39%) in optB88-vdW and 0.16 (18%) in RPBE. On average rev-vdW-DF2 put the 7 from the gas 0.56 eV (77%) too low, the 5 splittings on the surface 0.29 eV (31%) too low and the 3 recombinations 0.28 eV (22%) too high. In rev-vdW-DF2, 29 differences between them of over 0.2 eV (0.87 on average) were 58% off, and 86% had the right sign. So rev-vdW-DF2 missed our pass mark (0.2 eV and 25%, with differences under 50% off and 85% right in sign). RPBE met it. Trends between faces are barely tested. No measured case had a halogen, a precursor or a large ligand, or was on Mo or a silicide.", "In all 26 whole reactions that were checked against tabulated enthalpies (of metal halides, carbonyls and RuO₄), all four methods put the way from the gaseous precursor to the film too far uphill, by a mean 1.6 to 1.9 eV a molecule (47% to 57% of the mean size). Their spread doesn't show this error, and how it's shared among the steps is unknown.", "That check is of clean faces. Among spectators only two values were checked, water's binding among O on Ru and CO's barrier to burning among O on Rh (with 0.44 of a layer, against the measured 0.5), and the mean absolute error was 0.18 eV (20% of the mean size) in rev-vdW-DF2, 0.33 (37%) in r²SCAN+rVV10, 0.18 (21%) in optB88-vdW and 0.27 (30%) in RPBE. These are too few for a pass.", "A lower arrangement may exist. A fragment that is no step's reactant has seldom had such a start.", "Of 161 random states and tops on covered faces, a search twice as long from another seed found one lower by over 0.1 eV for 29 (18%), by 1.12 eV at most, and only a higher one for 25. It found one for 1 of the 2 that had none.", "In 14 random cases with no spin in the narrower cells, VASP's r²SCAN+rVV10 gave the saddles' heights over their two ends within 0.008 eV of this program's on average (1.0% of their mean size), and 0.04 eV at worst."], "outcome": "The top is a saddle that was converged on DFT's forces, with a negative curvature along its mode. DFT relaxations from its two sides gave the structures before and after it. Those could stop at 0.05 eV/Å, so either may be a shelf and no true minimum.", "top_above_the_reactants_eV": {"covered": {"rev-vdW-DF2": 0.77, "r²SCAN+rVV10": 0.74, "optB88-vdW": 0.75, "RPBE": 0.89, "range": "0.15 eV, 19% of their mean size (0.03 eV without RPBE)"}, "clean": {"rev-vdW-DF2": 0.16, "r²SCAN+rVV10": 0.16, "optB88-vdW": 0.17, "RPBE": 0.14}}, "top_above_the_free_molecule_eV": {"covered": {"rev-vdW-DF2": -1.56, "r²SCAN+rVV10": -2.3, "optB88-vdW": -1.61, "RPBE": 1.47, "range": "3.77 eV, 217% of their mean size (0.74 eV without RPBE)", "signs": "differ, but only by RPBE's"}, "clean": {"rev-vdW-DF2": -4.3, "r²SCAN+rVV10": -4.94, "optB88-vdW": -4.12, "RPBE": -1.7}}, "rise_of_the_top_from_the_clean_face_eV": {"rev-vdW-DF2": 2.74, "r²SCAN+rVV10": 2.65, "optB88-vdW": 2.51, "RPBE": 3.16, "range": "0.65 eV, 24% of their mean size (0.23 eV without RPBE)", "signs": "agree"}, "entrance": "PET-MAD pressed the molecule through the layer onto the slab and lifted it off in several ways, and DFT relaxed only the highest point of the lowest one or two, with the height of its centre held and springs that keep its bonds from stretching far, which can raise it. A point whose layer then moved by over 0.8 Å is passed over, so the easiest way in may be lower. It lay 2.5 Å from the slab, and at -0.17 eV against the free molecule in rev-vdW-DF2. So no clear barrier over the gas was seen, but the potential may hide one further in. In rev-vdW-DF2 it takes 0.8 eV/Å to hold it there, so it's on a steep slope, and the top lies elsewhere. The layer moved by up to 0.3 Å in that relaxation, so a point further in may lie higher.", "rates": {"about": "By transition-state theory, at kT/h over the highest in free energy of the top and the two sides, with no tunnelling, diffusion or count of equivalent paths. Where two fragments meet, a constant is per site, and is to be multiplied by both coverages. The adsorbate's atoms vibrate harmonically on a rigid slab, with imaginary modes and those under 50 cm⁻¹ raised to that, which understates the entropy of what is loosely bound. They leave out the layer's own vibrations and the entropy of its arrangements. The products apart have no energy here, so no rise to them is counted.", "°C": [200, 300, 400], "forward": {"rev-vdW-DF2_zero_point_change_to_the_top_eV": -0.01, "rev-vdW-DF2_prefactor_over_the_top_at_300_°C_per_s": "5.5e+12", "log10_rate_constant_per_s": {"rev-vdW-DF2": [4.6, 6.0, 7.1], "r²SCAN+rVV10": [4.9, 6.3, 7.3], "optB88-vdW": [4.8, 6.2, 7.2], "RPBE": [3.3, 5.0, 6.1], "range": [1.6, 1.3, 1.2], "range_without_RPBE": [0.3, 0.3, 0.2]}}, "from_the_gas": {"about": "Of an ideal gas that is trapped at every collision, and then either leaves or takes this step, on 15 sites a nm². It assumes a free way to where the path begins, which may be a ready hole in the layer, so the real chance may be orders of magnitude lower.", "collisions_per_site_and_s_at_10_Pa": [4600.0, 4200.0, 3800.0], "log10_chance_per_collision_if_the_way_in_is_free": {"rev-vdW-DF2": [0.0, 0.0, 0.0], "r²SCAN+rVV10": [0.0, 0.0, 0.0], "optB88-vdW": [0.0, 0.0, 0.0], "RPBE": [-22.7, -19.7, -17.6], "range": [22.7, 19.7, 17.6], "range_without_RPBE": [0.0, 0.0, 0.0]}}}, "in_rev-vdW-DF2": {"apart": {"Ir(CH2CHCHCH2)(Cp)*": "Ir to 3 Ir; C to 1 Ir (×2)"}, "along_the_path": {"before": {"eV_against_the_top_on_the_structures_mesh": -0.77, "parting_Ir1–C5_Å": 2.2, "bonded": "Ir to 3 Ir; C to 1 Ir (×2)"}, "top": {"eV_against_the_top_on_the_structures_mesh": 0.0, "parting_Ir1–C5_Å": 2.69, "bonded": "Ir to 4 Ir; C to 1 Ir (×3)"}, "after": {"eV_against_the_top_on_the_structures_mesh": -0.34, "parting_Ir1–C5_Å": 3.37, "bonded": "Ir to 3 Ir; C to 1 Ir (×4)"}}, "at_the_top": {"bonds_to_the_slab_Å": {"Ir1–Ir(s)": [2.51, 2.7, 3.04, 3.04], "C2–Ir(s)": [2.15], "C7–Ir(s)": [2.27], "C9–Ir(s)": [2.17]}, "own_bonds_Å": {"C2–C5": 1.43, "C5–C7": 1.45, "C7–C9": 1.42, "Ir1–C12": 2.28, "Ir1–C14": 2.21, "C12–C14": 1.42, "Ir1–C16": 2.15, "C14–C16": 1.45, "Ir1–C18": 2.19, "C16–C18": 1.44, "Ir1–C20": 2.22, "C12–C20": 1.44, "C18–C20": 1.43}, "bader_charge_e": 0.66, "bader_charges_e": {"Ir1": 0.32, "C2": -0.09, "C5": -0.05, "C7": -0.07, "C9": -0.1, "C12": -0.08, "C14": -0.07, "C16": -0.07, "C18": -0.04, "C20": -0.08}, "work_function_eV": {"the_layer_alone": 6.82, "with_it": 5.19}, "wavenumbers_cm-1": "82i 49 87 93 109 116 122 143 197 268 291 324 333 368 376 425 505 538 550 563 762 785 800 805 831 841 850 872 879 904 913 921 977 988 997 1010 1039 1044 1050 1059 1105 1196 1231 1243 1331 1341 1357 1383 1400 1413 1442 1451 3013 3041 3090 3093 3127 3128 3129 3130 3139 3150 3174", "to_the_nearest_spectators_Å": ["H17–O(l) 1.98", "H10–O(l) 2.08", "H11–O(l) 2.21"], "structure_Å": "Ir1 0.00 0.00 1.49; C2 2.73 2.44 1.70; H3 3.75 2.38 1.33; H4 2.50 3.40 2.18; C5 2.20 1.29 2.35; H6 1.53 1.48 3.19; C7 2.71 -0.05 2.18; H8 2.36 -0.82 2.86; C9 3.87 -0.32 1.40; H10 4.55 0.50 1.17; H11 4.37 -1.28 1.55; C12 -0.06 -0.29 3.75; H13 0.81 -0.25 4.41; C14 -0.53 -1.45 3.07; H15 -0.12 -2.45 3.13; C16 -1.69 -1.06 2.30; H17 -2.30 -1.75 1.72; C18 -1.92 0.35 2.50; H19 -2.71 0.94 2.06; C20 -0.87 0.83 3.35; H21 -0.74 1.86 3.66; Ir(s) 0.13 -2.04 -0.75; Ir(s) -0.55 0.53 -0.90; Ir(s) 2.21 -0.45 0.01; Ir(s) 1.40 2.26 0.02; O(l) -3.85 -2.90 1.30; O(l) 6.56 0.66 0.65; O(l) 5.78 -2.34 0.22"}}, "notes": ["In RPBE the reactant lies above the free molecule at this structure, so barriers and rates from that state mean little there."], "run_times": ["a search for a fragment's layers with the learned potential PET-MAD (158 atoms): 4,424 s on 16 vCPUs (AMD EPYC).", "anneals by molecular dynamics, and relaxations with a learned potential, and not DFT (134 atoms): 85 s on one shared H100.", "relaxations with a learned potential, and not DFT (134 atoms): 1 s on one shared H100.", "rev-vdW-DF2 relaxation of a slab in our DFT code, 4 runs (134 atoms): 183 to 268 s each on 16 vCPUs (AMD EPYC, Intel Xeon).", "rev-vdW-DF2 single point on a slab in our DFT code, with a search for lower electronic states, 4 runs (134 to 155 atoms): 111 to 935 s each on 16 vCPUs (AMD EPYC, Intel Xeon).", "a search for a fragment's poses with the learned potential PET-MAD (141 atoms): 1,799 s on 16 vCPUs (AMD EPYC).", "a search for a step's saddles with the learned potential PET-MAD, 3 runs (141 to 155 atoms): 2,999 to 4,227 s each on 16 vCPUs (Intel Xeon).", "a search for a fragment's poses among spectators with the learned potential PET-MAD (155 atoms): 1,572 s on 16 vCPUs (Intel Xeon).", "rev-vdW-DF2 search for a saddle and its ends in our DFT code, with the learned potential PET-MAD choosing the steps, 2 runs (155 atoms): 3,744 to 4,675 s each on 16 vCPUs (Intel Xeon).", "r²SCAN+rVV10 single point on a slab in our DFT code, with a search for lower electronic states, 2 runs (134 to 155 atoms): 546 to 823 s each on 16 vCPUs (Intel Xeon).", "optB88-vdW single point on a slab in our DFT code, with a search for lower electronic states, 2 runs (134 to 155 atoms): 94 to 332 s each on 16 vCPUs (AMD EPYC, Intel Xeon).", "RPBE single point on a slab in our DFT code, with a search for lower electronic states, 2 runs (134 to 155 atoms): 224 to 358 s each on 16 vCPUs (Intel Xeon).", "rev-vdW-DF2 force constants of an adsorbate by finite differences in our DFT code, 4 runs (155 atoms): 1,541 to 2,089 s each on 16 vCPUs (AMD EPYC, Intel Xeon)."]}